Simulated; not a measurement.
{"formula": "Sr2MgAg3In4", "space_group": "P-4m2", "property": "optical response and colour of a metal", "method": {"name": "r²SCAN", "program": "dft", "known_error": "In our tests on 21 metals, its reflectance near 633 nm missed the measured one by 4 percentage points in the median, but by 19 to 28 in copper, TiN and AuAl₂, and in an earlier test by 38 in VN."}, "notes": ["The spectrum is that of independent particles, without local fields or spin–orbit coupling. The free electrons' damping isn't calculated, but taken as 0.1 eV. The transitions between bands are smeared by 0.1 eV, and their lifetimes, which would smooth peaks and dips, are left out.", "A reflectance is a flat surface's at normal incidence, and the colour is that of its mirror reflection in daylight. They and ε are means over polarisations. The film is free-standing and has that mean ε, and the sunlight is AM1.5G. The sphere is far smaller than the wavelength, and a value for a range is a mean over photon energy. The dip is the lowest clear local minimum from 390 to 750 nm, and its place is only rough.", "r²SCAN puts the filled d bands of Ag too high, so any transitions from them begin too low, in a true metal by some tenths of an eV.", "The lowest plasmon is taken as the first energy at which ε₁ rises through zero with an ε₂ under 2, or under 5 if that zero is sharp. The strongest peak of energy loss can lie far higher. Over 8 eV ε₁ often grazes zero, so the plasmon can be many eV wide, and another zero could have counted. Its energy hasn't been tested against measurement."], "structure": {"cell": {"a": 4.588, "c": 12.286}, "sites": [["Sr", "2g", 0, 0.5, 0.2563], ["Mg", "1a", 0, 0, 0], ["Ag", "1b", 0.5, 0.5, 0], ["Ag", "2g", 0, 0.5, 0.636], ["In", "1c", 0.5, 0.5, 0.5], ["In", "1d", 0, 0, 0.5], ["In", "2g", 0, 0.5, 0.859]], "relaxed_in": "r²SCAN", "starting_structure": "a calculated one from the Alexandria database"}, "values": {"unscreened_plasma_energy_of_free_electrons_eV": 5.55, "least_unscreened_plasma_energy_over_polarisations_eV": 4.73, "polarisation_of_plasmon_and_onset": "across c", "lowest_plasmon_eV": 10.25, "interband_onset_eV": null, "reflectance_percent": {"450 nm": 48, "550 nm": 69, "633 nm": 76, "650 nm": 77}, "permittivity_at_633_nm": {"ε1": -13, "ε2": 8.2}, "dip_in_reflectance": {"wavelength_nm": 410, "reflectance_percent": 43}, "interband_ε2": {"0.5 eV": 73, "0.75 eV": 35, "1 eV": 20, "1.25 eV": 16, "1.5 eV": 19, "2 eV": 7.3, "3 eV": 7.1, "5 eV": 3.9}, "plasmonic_quality_−ε1/ε2_at_633_nm": 1.6, "colour_CIELAB": {"L*": 85, "a*": 5, "b*": 19, "C*": 20}, "sunlight_absorbed_by_an_opaque_piece_percent": 29, "daylight_through_a_10_nm_film_percent": 49, "width_of_hyperbolic_range_eV": 0.0, "absorption_of_a_small_sphere_in_water_um2_per_um3": {"400 to 700 nm": 31, "700 to 1350 nm": 4.1}, "mean_interband_ε2_from_800_to_2500_nm": 28}, "ground_state": {"method": "r²SCAN", "program": "dft", "energy_above_hull_meV_per_atom": 83, "magnetic_order": "none"}, "notes_on_the_results": {"notes": ["The free electrons' plasma energy is 5.55 eV (5.9 across c and 4.7 along c). The plasmon is given for light polarised across c, where the crystal conducts best. With the transitions between bands, the lowest plasmon lies at 10.25 eV, where that polarisation's ε₁ rises through zero and ε₂, with the free electrons' part, is 0.80.", "Up to 8 eV, the mean ε₂ of the transitions between bands has a local peak of 8.9 at 3.6 eV. For light polarised across c, the ε₂ of the transitions between bands is already over 1 at 0.3 eV, the lowest energy that is looked at, so no onset is given. A clear window, in which it stays under 1 just above the plasmon, is looked for only where the plasmon lies under 5 eV.", "Between 0.5 and 5 eV, a small sphere of it in water absorbs with its most prominent peak at 2.32 eV, where its cross-section for each volume is 48 μm² per μm³ and ε is −3.2 + 3.0i for the polarisation that absorbs most. By 5 eV that cross-section has risen further, to 121. The sphere's plasmon needs ε₁ near −3.5 and a small ε₂.", "From 2.95 eV to 3.48 eV, ε₁ is negative for one polarisation and positive for another, and that is the widest of several such stretches. But to count as hyperbolic it has to be larger in size than ε₂ in both, and no such range is 0.05 eV wide. Within that stretch it comes nearest at 3.16 eV, where ε is −3.3 + 8.1i across c and 1.7 + 8.5i along c."]}, "run_times": {"this_property": ["r²SCAN single point with independent-particle optics (10 atoms, 256 k-points, 128-point k-mesh for the optics, 155 bands, k·p interpolation between the k-points): 91 s on 4 vCPUs (AMD EPYC)."]}}